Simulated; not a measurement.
{"formula": "CsMgBr3", "space_group": "P6_3/mmc", "property": "lattice thermal conductivity", "of": {"temperature_K": 600}, "method": {"name": "the phonons' Boltzmann equation with three-phonon, four-phonon and isotope scattering, and wave-like tunnelling between branches, on forces from r²SCAN+rVV10", "program": "The DFT code, phono3py 4.13 and FourPhonon 1.3, with our own scripts for the force constants", "known_error": "In our tests near 300 K, some in PBEsol, crystals that were too anharmonic for this method or had imaginary modes came out at 0.3 to 4 times the measured value."}, "notes": ["The crystal is taken as perfectly ordered, and any mixing of its elements on one kind of site, as in a solid solution, would usually lower the conductivity, and greatly if their masses differ widely.", "Wavevectors q are in the reciprocal axes of the conventional cell.", "The remaining notes are on the crystal's structure and ground state.", "The gap of a halide in r²SCAN+rVV10 is typically 25 to 35% too narrow, by our tests."], "caution": "Some of these results are doubtful; see the notes after them.", "structure": {"cell": {"a": 7.551, "c": 6.447}, "sites": [["Cs", "2c", "1/3", "2/3", 0.25], ["Mg", "2a", 0, 0, 0], ["Br", "6h", 0.8379, 0.6758, 0.25]], "relaxed_in": "r²SCAN+rVV10", "starting_structure": "a calculated one from the Materials Project"}, "values": {"conductivity_W_per_m_K": null}, "ground_state": {"method": "r²SCAN+rVV10", "program": "dft", "energy_above_hull_meV_per_atom": 0, "magnetic_order": "none"}, "notes_on_the_results": {"notes": ["The conductivity isn't settled, since in displacements as large as thermal motion's at 600 K the cubic forces are 33.4% of the harmonic ones, and we trust force constants of the lattice at rest only up to 30%. The fitted force constants give no imaginary phonon.", "Its phonons' widths are on average 14.9% of their frequencies, where we trust this perturbation theory only up to 8%. Without four-phonon scattering, whose calculated rates are unsure once they are so high, the mean width would be 8.9%. The solution itself came to 0.48 W/(m K), as a mean over directions. That and the figures below may be far off, and count as no values. In our tests, crystals that were too anharmonic mostly came out at 0.4 to 0.9 times their measured conductivities, but CuI at 4 times. The force constants were fitted to the forces in 68 randomly displaced supercells, with Born charges found by perturbation theory with r²SCAN.", "By direction, the solution came to 0.27 W/(m K) in the plane of a and b, and 0.91 along c.", "The heat capacity is 1.29 MJ/(m³ K). In displacements as large as classical thermal motion's, the cubic forces are 33% of the harmonic ones. The strongest bonds set that figure, which says little of a loosely held atom. Over all the modes, most of which carry little heat, the phonons' widths are on average 14.9% of their frequencies, and would be 8.9% without four-phonon scattering. Four-phonon collisions make 33% of the scattering of those that carry the heat.", "Half of the heat is carried by phonons below 58 cm⁻¹, and nine tenths below 227, in a spectrum that reaches 336 and whose widest gap runs from 160 to 187. Half is carried by free paths of over 2.0 nm, in modes that hold 4.6% of the heat capacity. Half is carried by phonons that are faster than 1.9 km/s, and half by those that live longer than 0.92 ps. These medians follow whichever modes still carry the heat, so more scattering can raise them. Those figures are of the mean over directions. In the worst one, half of the heat is carried by modes that hold 0.46% of the heat capacity, and the carriers' velocities have a median component that way of 1.2 km/s, and their lifetimes a median of 2.7 ps. In the best, those are 4.6%, 2.1 km/s and 0.78 ps.", "By frequency, in steps of 25 cm⁻¹ from zero, the shares of the heat are 27, 19, 13, 16, 9, 1, 0, 0, 3 and 7%, with 4% above 250. By branch, counted from the lowest at each wavevector, the first 6 carry 13, 14, 12, 2, 3 and 2%, and the other 24 together 54%.", "These are the 8 modes with the largest shares of the heat on this mesh of 891 wavevectors, each with its number of equivalent wavevectors, its frequency, speed and lifetime, and their joint share: branch 3 at q = (1/9, 0, 0), ×6, 16 cm⁻¹, 2.8 km/s, 9.4 ps, 3.4%; branch 2 at q = (1/9, 0, 1/11), ×12, 15 cm⁻¹, 1.9 km/s, 8.8 ps, 2.4%; branch 3 at q = (1/9, 0, 1/11), ×12, 18 cm⁻¹, 2.5 km/s, 4.0 ps, 1.8%; branch 2 at q = (1/9, 1/9, 1/11), ×12, 18 cm⁻¹, 2.6 km/s, 4.4 ps, 1.8%; branch 2 at q = (1/9, 0, 0), ×6, 9 cm⁻¹, 1.6 km/s, 15 ps, 1.7%; branch 1 at q = (2/9, 1/9, 1/11), ×24, 21 cm⁻¹, 2.5 km/s, 1.9 ps, 1.3%; branch 2 at q = (2/9, 0, 1/11), ×12, 19 cm⁻¹, 2.6 km/s, 3.2 ps, 1.3%; branch 1 at q = (1/9, 0, 1/11), ×12, 10 cm⁻¹, 1.5 km/s, 6.7 ps, 1.1%. The modes nearest Γ also stand for the longer waves that the mesh misses, so their shares, and those of the lowest frequencies, depend on the mesh. The four-phonon rates are sampled at random, so the lifetime and share of a mode that is scattered mostly that way can be far off.", "It would be 52% higher without four-phonon scattering, the same with one isotope of each element, and 1% lower by relaxation times, which treat every collision as resisting the flow. Tunnelling between modes gives 25% of it, or 0.12 W/(m K), which is left out of the shares of the heat above. Our own correction for the longest sound waves, which phono3py's mesh samples poorly, gives 4% of the conductivity. In grains of 100 nm, whose walls scatter every phonon, it is 0.47 W/(m K), or 98% as much. Of the heat in those grains, tunnelling aside, half is carried below 59 cm⁻¹ and nine tenths below 229, and the lowest three branches carry 37%. With the bulk crystal's tunnelling, the conductivity within such a grain is 0.25 W/(m K) along a, 0.25 along b and 0.89 along c. Tunnelling isn't calculated again for the mean values without four-phonon scattering, with one isotope of each element and in grains, but is held at 0.12 W/(m K).", "By the fitted force constants, the lowest optical mode at Γ is 38 cm⁻¹, moving the atoms mostly along c, with 100% of its kinetic energy on Cs; and the lowest mode of the waves that double the cell, at M, is 17 cm⁻¹, moving the atoms mostly along c, with 85% of its kinetic energy on Br. Under 40 cm⁻¹ the fit can be off by tens of cm⁻¹, and can hide a weak instability.", "At 600 K its phonons are strongly damped. Heat then also shifts their frequencies, which is left out, and can change the value by a third or more.", "A separate calculation of its harmonic spectrum, by frozen waves, found no imaginary mode at its own wavevectors.", "The remaining notes are on the crystal's structure and ground state.", "Learned potentials relaxed some other structures of this formula and put them higher, and DFT didn't calculate them, so one may still be lower."]}, "run_times": {"this_property": ["Drawing of randomly displaced supercells: 1 s on 4 vCPUs (AMD EPYC).", "r²SCAN+rVV10 single point, 32 runs: from 11 s (30 atoms, 2 k-points) to 21 s (50 atoms, 2 k-points) on 4 vCPUs (AMD EPYC), summing to 8.3 min.", "r²SCAN+rVV10 single point, 40 runs: from 6 s (40 atoms, 4 k-points) to 16 s (50 atoms, 2×2×2 k-mesh) on 16 vCPUs, summing to 6.7 min.", "r²SCAN DFPT permittivity and Born charges with their ground state (10 atoms, 36 k-points, further k-points of its own for the field's response): 32 s on 4 vCPUs (AMD EPYC).", "phono3py and FourPhonon, phonon Boltzmann transport with three-phonon scattering and randomly sampled four-phonon processes, after a fit of force constants to given forces (10 atoms, 891 three-phonon q-points): 2.2 min on 16 vCPUs (Intel Xeon).", "Together these used 3.0 vCPU-hours."]}}